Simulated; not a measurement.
{"formula": "VAu2", "space_group": "Immm", "property": "relaxed structure and ground state", "method": {"name": "PBE+D3", "program": "dft", "in_general": "The crystal is relaxed with density functional theory in a plane-wave PAW code, using PBE+D3, with spin. That is PBE, a GGA functional, with the D3(BJ) correction for dispersion forces. DFT starts from a learned potential's guess (PET-MAD or PET-OMat) where that lies near the starting structure, and from the starting structure too where the guess goes far. A few collinear magnetic orders are tried wherever a moment survives, and the relaxation keeps the starting symmetry unless such an order lowers it. All this is at 0 K, for perfectly ordered crystals, without zero-point energy, spin–orbit coupling or a Hubbard U.", "caveats": ["It is sometimes given in Amm2, a subgroup of this structure's Cmcm."]}, "caution": "Some of these results are doubtful; see the notes after them.", "structure": {"cell": {"a": 3.014, "b": 3.784, "c": 8.416}, "sites": [["V", "2a", 0, 0, 0], ["Au", "4i", 0, 0, 0.3364]], "relaxed_in": "PBE+D3", "starting_structure": "a measured one from the Crystallography Open Database", "before_relaxation": {"space_group": "Cmcm", "cell": {"a": 8.482, "b": 4.81, "c": 4.684}, "sites": [["V", "4c", 0, 0.22, 0.25], ["Au", "8g", 0.17, 0.72, 0.25]]}}, "values": {"volume_Å3_per_atom": 16.0, "density_g_per_cm3": 15.39, "formation_energy_eV_per_atom": -0.025, "band_gap_eV": 0.0, "magnetic_order": "antiferromagnetic", "net_spin_moment_μB_per_formula_unit": 0.0, "largest_atomic_spin_moment_μB": 1.78}, "measured": ["The calculation began from the structure of COD 1510476 (Zeitschrift für Metallkunde 53, 433, 1962)."], "notes_on_the_results": {"notes": ["Relaxed VAu₂: space group Immm, 3 atoms in the primitive cell, 16.00 Å³ per atom, 15.39 g/cm³", "The crystal began in space group Cmcm with 6 atoms in the primitive cell, and ended within 0.03 Å of this higher symmetry.", "Neighbours: V has 10 Au (8 at 2.78 and 2 at 2.83 Å) and 2 V at 3.01 Å [cuboctahedron]. Au has 7 Au (1 at 2.75, 4 at 2.82 and 2 at 3.01 Å) and 5 V (4 at 2.78 and 1 at 2.83 Å) [cuboctahedron].", "DFT ends in this structure both from the starting structure and from a learned potential's guess.", "Formation energy: −0.025 eV per atom, from bcc V (space group Im-3m) and fcc Au (space group Fm-3m).", "Magnetism: antiferromagnetic, with no net moment. Spins are opposed in all of the V–V pairs at 3.01 Å and in none at 3.78 Å. The spins form alternating (101) layers, 2.8 Å apart. The moments within atomic spheres, whose radii are about 0.4 of each atom's shortest bond and so grow with it, are V ±1.78 μB.", "This is the lowest state found from 18 collinear starts. On one structure from earlier in the search, far from the final one, rougher runs with fewer k-points give the states these energies in meV per V, by the share of V–V pairs that are opposed: this order (half at 3.42 Å, all at 4.84 Å and half at 4.85 Å), −88; none at 3.42 Å, none at 4.84 Å and all at 4.85 Å, −82; half at 3.42 Å, half at 4.84 Å and 3/4 at 4.85 Å, −70; half at 3.42 Å, half at 4.84 Å and 1/4 at 4.85 Å, −60; parallel, 0; all at 3.42 Å, none at 4.84 Å and half at 4.85 Å, +4.0. With each relaxed and with the full k-points, this state lies 109 meV per V below parallel spins.", "By our own fit to the orders' energies, the couplings compete. So a non-collinear order, which this search leaves out, may be lower.", "Band gap (PBE+D3): none, so it is a metal. The density of states at the Fermi level, averaged over about 0.1 eV, is 0.81 per eV per atom."], "on_the_method": {"caveats": ["By our own fit to the orders' energies, the couplings compete. So a non-collinear order, which this search leaves out, may be lower."]}}, "run_times": {"this_calculation": ["PBE+D3 single point, 21 runs: from 8 s (6 atoms, 96 k-points, spin-polarised) to 54 s (12 atoms, 160 k-points, spin-polarised, light settings) on 4 vCPUs (Intel Xeon), summing to 9.2 min.", "PBE+D3 single point, 5 runs (spin-polarised): from 8 s (12 atoms, 150 k-points, light settings) to 16 s (24 atoms, 96 k-points, light settings) on 16 vCPUs, summing to 52 s.", "PBE+D3 relaxation, 5 runs (spin-polarised): from 14 s (6 atoms, 448 k-points, 7 steps) to 58 s (12 atoms, 224 k-points, 5 steps) on 16 vCPUs, summing to 2.5 min.", "PBE+D3 relaxation (6 atoms, 144 k-points, spin-polarised, 5 steps): 33 s on 4 vCPUs (Intel Xeon).", "PBE+D3 single point with band energies (6 atoms, 880 k-points, bands at 1,168 k-points, spin-polarised): 24 s on 16 vCPUs (Intel Xeon).", "s-dftd3, D3 dispersion energies at several volumes (12 atoms): 1 s on 4 vCPUs (Intel Xeon).", "Together these used 99 vCPU-minutes."]}}